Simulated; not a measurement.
{"formula": "RbSbS2", "space_group": "P-1", "property": "relaxed structure and formation energy", "method": {"name": "r²SCAN+rVV10", "program": "dft", "known_error": "On compounds with a large volume per atom in our tests, it missed measured formation enthalpies by 0.06 eV per atom and volumes by 1.7% on average. Its competing phases and elements may have used any of our builds. Put on one zero, their energies agreed within 0.13 meV per atom in nine of ten, but about one magnetic run in fifty ended in another state."}, "notes": ["A learned potential took the relaxation's first steps, and DFT finished it. No distortion of lower symmetry was looked for, except any that an order of spins or orbitals brings, so the crystal may be unstable against one.", "The values with spin–orbit coupling rest on a further run, with no atom moved. All the others leave it out.", "The hull is built from a list of measured and predicted phases of these elements, in the same method. Most of those were relaxed by a learned potential and then loosely by DFT, which in a few left the potential's cell as it was.", "A label such as Rb1 counts that element's sites, in the structure's order.", "The formation energy is relative to bcc Rb, rhombohedral Sb and orthorhombic S₈.", "The gap in r²SCAN+rVV10 is typically 20 to 30% too narrow, by our tests."], "values": {"formation_energy_eV_per_atom": -0.873, "energy_above_hull_meV_per_atom": 0, "cohesive_energy_eV_per_atom": 3.32, "band_gap_eV": 2.14, "gap_is_direct": false, "least_direct_gap_eV": 2.22, "density_g_per_cm3": 3.85, "volume_Å3_per_atom": 29.28, "magnetic_order": "none", "formation_energy_with_spin_orbit_eV_per_atom": -0.868, "band_gap_with_spin_orbit_eV": 2.13, "least_direct_gap_with_spin_orbit_eV": 2.19, "dimensions_of_bonding": 3, "is_polar": false, "nearest_neighbours_Å": {"Sb–S": 2.4, "Rb–S": 3.26}, "neighbours": {"Rb1 and Rb2": "7 S at 3.26 to 3.61 Å", "Sb1": "4 S at 2.42 to 2.79 Å [SbS₄, with angles of 86 to 176°]", "Sb2": "4 S (3 at 2.40 to 2.64 and 1 at 2.97 Å) [SbS₄, with angles of 86 to 175°]", "S1 and S3": "2 Sb (1 at 2.40 to 2.43 and 1 at 2.79 to 2.97 Å) and 4 Rb at 3.26 to 3.61 Å", "S2": "2 Sb at 2.45 and 2.64 Å (94° apart) and 3 Rb (1 at 3.32, 1 at 3.44 and 1 at 3.52 Å)", "S4": "2 Sb at 2.42 and 2.72 Å (93° apart) and 3 Rb (1 at 3.35, 1 at 3.36 and 1 at 3.38 Å)"}, "shortest_distances_of_other_pairs_Å": {"Sb–Sb": 3.72, "Rb–Rb": 3.77, "Rb–Sb": 3.8}, "lowest_mixture_of_other_formulas": [{"formula": "Rb2Sb4S7", "space_group": "C2/c", "share_of_atoms": 0.65, "formation_energy_eV_per_atom": -0.67, "structure_is_by_analogy": true}, {"formula": "Rb3SbS3", "space_group": "P2_13", "share_of_atoms": 0.35, "formation_energy_eV_per_atom": -1.165, "structure_is_from": "the Materials Project"}], "energy_above_that_mixture_meV_per_atom": -29}, "measured": ["Measured at an unlisted temperature, in space group P1: a = 6.473 Å, b = 6.473 Å, c = 12.147 Å, α = 99.39°, β = 101.23° and γ = 104.04° (Zhurnal Strukturnoi Khimii 18, 1069, 1977; COD 1530127). The relaxed volume is 0.8% smaller. The relaxed crystal is more symmetric than the measured one: its cell's shape differs by strains of up to 0.3%, and its atoms are displaced by up to 0.11 Å.", "Measured on RbSbS2 (P1): volume 29.52 Å³/atom (diffraction)."], "structure": {"cell": {"a": 6.45, "b": 6.467, "c": 12.095, "alpha": 101.11, "beta": 99.47, "gamma": 103.97}, "sites": [["Rb", "2i", 0.1702, 0.4361, 0.3466], ["Rb", "2i", 0.2118, 0.8907, 0.0778], ["Sb", "2i", 0.2843, 0.9877, 0.5868], ["Sb", "2i", 0.3051, 0.4161, 0.8463], ["S", "2i", 0.2611, 0.0235, 0.8179], ["S", "2i", 0.2915, 0.3754, 0.6239], ["S", "2i", 0.3056, 0.4226, 0.0922], ["S", "2i", 0.3285, 0.983, 0.3665]], "relaxed_in": "r²SCAN+rVV10", "before_relaxation": {"source": "a calculated one from the Materials Project", "space_group": "P-1", "cell": {"a": 6.565, "b": 6.578, "c": 12.195, "alpha": 101.15, "beta": 99.14, "gamma": 104.17}, "sites": [["Rb", "2i", 0.1699, 0.4338, 0.3465], ["Rb", "2i", 0.214, 0.8954, 0.0806], ["Sb", "2i", 0.2896, 0.991, 0.5884], ["Sb", "2i", 0.3108, 0.4149, 0.8469], ["S", "2i", 0.2651, 0.0282, 0.8183], ["S", "2i", 0.2969, 0.3722, 0.6252], ["S", "2i", 0.3058, 0.4276, 0.0918], ["S", "2i", 0.3296, 0.9809, 0.3684]]}}, "notes_on_the_results": {"notes": ["Through its 4 S, each Sb shares edges with 2 Sb. That count leaves out Rb.", "Only estimates put some other structures of this formula higher, so one may still be lower. They rest partly on a stored DFT result in the DFT code's r²SCAN, shifted by a fit to the scale of the DFT code's r²SCAN+rVV10, and partly on a structure that a learned potential relaxed, and DFT didn't. The nearest are in space groups C2/c and P2_1/c, and are estimated to lie about 15 and 30 meV per atom higher.", "The relaxed crystal is itself among the listed phases, one from the Materials Project, and the Materials Project or the COD lists a sample in its space group.", "No moments survive from a start with parallel spins.", "The band gap is indirect, from the zone-boundary point k = (0.5, 0, 0) to a point near k = (0.14, −0.48, 0.26). The least direct gap lies at the zone-boundary point k = (0.5, 0, 0). Here k is in the reciprocal axes of the conventional cell."]}, "run_times": {"relaxation_and_ground_state": ["The learned potential PET-MAD, first guess at the structure, which DFT may not use (16 atoms): 15 s on 4 vCPUs (AMD EPYC).", "r²SCAN+rVV10 single point, 2 runs (16 atoms): 9 s (24 k-points, spin-polarised) and 12 s (100 k-points) on 16 vCPUs (AMD EPYC).", "r²SCAN+rVV10 single point (16 atoms, 18 k-points): 13 s on 4 vCPUs (AMD EPYC).", "r²SCAN+rVV10 relaxation (16 atoms, 24 k-points, 7 steps): 16 s on 16 vCPUs (AMD EPYC).", "r²SCAN+rVV10 single point with band energies, 3 runs (16 atoms, 24 k-points): from 7 s (bands at 15 k-points) to 17 s (bands at 109 k-points) on 16 vCPUs (AMD EPYC), summing to 36 s.", "r²SCAN+rVV10+SOC single point with band energies (16 atoms, 18 k-points, bands at 14 k-points): 16 s on 16 vCPUs (AMD EPYC).", "Together these used 26 vCPU-minutes."]}}